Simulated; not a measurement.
{"formula": "Fe7Ge", "space_group": "I4/mmm", "property": "magnetocrystalline anisotropy and orbital moments", "method": {"name": "r²SCAN with spin–orbit coupling, in the projected form, by second variation, summed by tetrahedra, without the spins' canting", "program": "dft", "known_error": "On 20 ferromagnetic metals in our tests, given their measured structures and orders, it had the measured easy direction for 16 and the anisotropy constant within a factor of two for 10, but another order can reverse its sign. r²SCAN has no unique form for spins that can tilt. On 60 random magnets with small cells, in the DFT code but with smearing, older PAW data and coarser k-meshes, the spin–orbit part in its multicollinear form, which we trust less, differed from the projected form's by a median of 21%, and had the other sign for 6."}, "notes": ["Spin–orbit coupling is added to the collinear state by second variation. In r²SCAN the spin moments within atomic spheres are Fe1 2.62, Fe2 2.91, Fe3 2.77, Ge −0.13 μB.", "The anisotropy is for 0 K, and includes the dipolar energy. We haven't tested the orbital moments against measurements.", "An element's sites are numbered as they come in the structure.", "The remaining notes are on the crystal's structure and ground state.", "r²SCAN puts the magnetic metals Cr, Fe and Co too low in energy beside many of their compounds, so one that has been made can seem unstable, most of all where that element is among its competing phases.", "r²SCAN can give a metal moments that are too large, or that the real one lacks, and can choose the wrong order."], "values": {"anisotropy_constant_MJ_per_m3": -0.82, "anisotropy_energy_meV_per_magnetic_atom": -0.071, "easy_plane_at_right_angles_to": "c", "direction_is_clear_of_the_k_point_error": true, "field_that_turns_it_out_of_the_plane_T": 0.92, "spin_magnetisation_T": 2.23, "orbital_moments_μB": {"spins along c": {"Fe1": 0.045, "Fe2": 0.049, "Fe3": 0.049}, "spins along a": {"Fe1": 0.061, "Fe2": 0.052, "Fe3": 0.055}}}, "structure": {"cell": {"a": 3.524, "c": 15.64}, "sites": [["Fe", "2a", 0, 0, 0], ["Fe", "4e", 0, 0, 0.2478], ["Fe", "8g", 0, 0.5, 0.1233], ["Ge", "2b", 0, 0, 0.5]], "relaxed_in": "r²SCAN", "starting_structure": "a calculated one from the Alexandria database"}, "ground_state": {"method": "r²SCAN", "program": "dft", "energy_above_hull_meV_per_atom": 66, "magnetic_order": "ferromagnetic"}, "notes_on_the_results": {"notes": ["The spins lie in the plane at right angles to c. Along c they cost 0.071 meV per magnetic atom more, so K = −0.82 MJ/m³, to within about 0.05 from the k-points and how they are summed.", "In meV per magnetic atom, the energy along a less that along c is made of −0.067 from spin–orbit coupling in second variation with smearing, +0.005 from removing the smearing and −0.010 from the dipolar fields between the atoms (without a sample's shape). Half the change in each element's spin–orbit energy is Fe −0.071, Ge +0.004. That splits what two elements cause together equally between them, and would add up to the first part if second order were exact.", "Orbital moments are means over a site's atoms, projected on orthogonalised (Löwdin) atomic orbitals, in second variation, and positive where parallel to the atom's spin.", "As a magnet it has no easy axis, and so no magnetic hardness.", "The dipolar part is summed over the spin density of the run without spin–orbit coupling. It leaves out each atom's field on itself, taking an atom to be all the points that lie nearest to it.", "In its projected form, r²SCAN sees the spin density only along the direction that is being tested, so a tilt of the spins away from that direction has no exchange field. Symmetry lets the spins cant when they lie along some of these directions. The projected form leaves out the energy of that canting, which can exceed the whole anisotropy, and reverse its sign.", "The finest k-mesh has 4,096 points. The directions' energies are summed on it by tetrahedra, which have no smearing but converge more slowly with the k-mesh. The density, the spin and orbital moments and the elements' shares have a Gaussian smearing of 0.1 eV. The PAW data and the cutoff, of 561 eV, are the defaults of the DFT code."]}, "run_times": {"this_property": ["r²SCAN single point (8 atoms, 512 k-points, spin-polarised): 16 s on 4 vCPUs (Intel Xeon).", "NumPy and SciPy, dipolar sum over the spin density: 4 s on 4 vCPUs (Intel Xeon).", "r²SCAN single point with force-theorem magnetic anisotropy, continued from the converged state, 2 runs (8 atoms, 512 k-points, spin-polarised): 49 s and 2.9 min (4,096-point k-mesh for the non-self-consistent bands) on 4 vCPUs (Intel Xeon).", "Together these used 16 vCPU-minutes."]}}